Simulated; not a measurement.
{"formula": "LaYS2", "space_group": "P4/mmm", "property": "Bader charges", "method": {"name": "r²SCAN, with Bader's analysis of the density", "program": "our DFT code", "known_error": "In our tests on over 100 crystals, our DFT code's and VASP's mean charges of an element differed by 0.01 e in the median, and by about 0.3 e at most, in perchlorates, where our DFT code's match a calculation with all the electrons."}, "notes": ["Sites are numbered by element in the order of the structure's list, and are given only where an element's atoms differ by 0.05 e or more.", "A Bader charge is not an oxidation state: in a salt it's usually smaller, and in an alloy it also counts how the atoms share the space.", "Our own script averages the atoms' charges, and gives any maximum of the density on a bond between two like atoms of a non-metal or metalloid to those atoms.", "Electrons between the atoms, as in an electride, count as an atom's unless the density has a maximum there."], "values": {"mean_charges_e": {"La": 1.57, "Y": 1.74, "S": -1.65}, "charges_of_unlike_sites_e": {"S1": -1.68, "S2": -1.62}, "mean_basin_volumes_Å3": {"La": 21.2, "Y": 16.7, "S": 27.9}}, "structure": {"cell": {"a": 4.049, "c": 5.718}, "sites": [["La", "1a", 0, 0, 0], ["Y", "1d", 0.5, 0.5, 0.5], ["S", "1b", 0, 0, 0.5], ["S", "1c", 0.5, 0.5, 0]], "relaxed_in": "r²SCAN", "starting_structure": "a calculated one from the Open Quantum Materials Database"}, "ground_state": {"method": "r²SCAN", "program": "our DFT code", "energy_above_hull_meV_per_atom": 57, "magnetic_order": "none"}, "notes_on_the_results": {"notes": ["The remaining notes are on the crystal's structure and ground state.", "The crystal lies 57 meV per atom above another structure of this formula, one built by analogy with a form of LaTmS₂, in space group R-3m."]}, "run_times": {"this_property": ["Our DFT code, r²SCAN single point with Bader charges (4 atoms, 2,268 k-points): 29 s on 4 vCPUs (Intel Xeon)."]}}